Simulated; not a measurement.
{"material": "amorphous Zr₈₁Hf₁₉ oxide", "family": "amorphous high-κ oxides", "design": {"base": "Zr", "second": "Hf", "second_percent": 19, "third": null, "third_percent": 0, "fourth": null, "fourth_percent": 0, "nitrogen": 0}, "nominal_atomic_percent": {"Hf": 6.33, "O": 66.67, "Zr": 27.0}, "method": "One cell of this glass, which learned potentials quenched from the melt and DFT then relaxed. One cell's values scatter about the glass's. Springs kept the hot anions from pairing. So fast a quench leaves more disorder than a real glass has, and the composition may really crystallise or unmix. VASP then calculated the cells in r²SCAN+rVV10 at one k-point, without spin. A cell counts as relaxed if no force is over 0.15 eV/Å. A learned potential proposes how the ions follow a strain or a field, and directions in which it slides are pinned. That can leave one cell's modulus a fifth too high. The moduli are Voigt's averages, an upper bound. Neighbours are counted within 1.32 times the cation's usual distance to its three nearest anions, and their means are over the cations. The mean bond length averages each kind of bond's median. The formation energy is from the elements' crystals and molecules, whose runs had their own cutoff and k-meshes, with no correction. The electrons' responses are plain r²SCAN's. The spectrum is of independent electrons on a finer mesh, with the empty bands raised by HSE06's shift. Tauc's line is fitted where α is 30,000 to 200,000 per cm, and no gap is given where it ends well below the cells' lowest transitions. The index is at 633 nm, from ε∞ in a finite field, with that spectrum's dispersion.", "check_against_measurements": {"summary": "Against measurements on dense films and bulk glasses of oxides and oxynitrides, this method's mean error, and its root-mean-square error in a change, were: density 1% low and 5% (45 cases); Young's modulus 18% low and 21% (29 cases); index 1% high and 3% (34 cases); dielectric constant κ 3% low and 37% (76 cases); Tauc gap 13% low and 23% (31 cases, and 1 with no value). Over amorphous materials of all sorts, they were 1% high and 2% for 50 bond lengths, and 1% high and 13% for 53 coordination numbers. No formation energy or thermal conductivity was compared.", "properties": {"density": {"bar": "met", "least_change_taken_as_resolved": "12%"}, "Young's modulus": {"bar": "missed, with an error in a change of 21% (23% among films), against a bar of 11% and 64% for predicting no change", "least_change_taken_as_resolved": "26%"}, "refractive index": {"bar": "missed, with an error in a change of 4.1% among films, against a bar of 3.5% and 19% for predicting no change", "least_change_taken_as_resolved": "7%"}, "dielectric constant κ": {"bar": "missed, with an error in a change of 37% (45% among films), against a bar of 15% and 90% for predicting no change", "least_change_taken_as_resolved": "57%"}, "Tauc gap": {"bar": "missed, with an error in a change of 23%, against a bar of 9% and 39% for predicting no change", "least_change_taken_as_resolved": "26%"}, "mean bond length": {"bar": "missed, with an error in a change of 2.7% among films, against a bar of 2% and 22% for predicting no change", "least_change_taken_as_resolved": "4%"}, "mean coordination number": {"bar": "missed, with an error in a change of 13% (15% among films), against a bar of 10% and 69% for predicting no change", "least_change_taken_as_resolved": "17%"}}}, "known_limit": "In the comparison with measurements, five of nine films with much La or Zr had a calculated κ of 1.6 to 1.8 times the measured one, though two of LaLuO₃ had a third too little. So a rise in κ that comes from adding either may not be real.", "atoms_in_the_cell": {"Hf": 6, "O": 66, "Zr": 27}, "density_g_per_cm3": 6.289, "youngs_modulus_gpa": 126.406, "mean_coordination": 6.667, "mean_bond_length_angstrom": 2.141, "formation_energy_ev_per_atom": -3.651, "static_dielectric_constant": 24.138, "refractive_index": 2.197, "tauc_gap_ev": 5.048, "bulk_modulus_gpa": 130.914, "shear_modulus_gpa": 47.199, "electronic_dielectric_constant": 4.659, "hse06_gap_between_levels_at_gamma_ev": 4.786, "failures": [], "structure_from_the_learned_potential": {"cubic_cell_side_angstrom": 10.701, "positions_angstrom": {"Hf": [[9.547, 1.562, 4.939], [0.487, 9.208, 2.025], [3.691, 5.035, 6.341], [7.552, 3.855, 2.982], [7.348, 10.469, 6.565], [5.928, 7.073, 4.104]], "O": [[2.398, 3.074, 2.918], [7.209, 5.174, 1.267], [8.476, 1.726, 10.384], [5.559, 7.432, 1.77], [5.174, 6.405, 5.846], [0.417, 2.208, 9.644], [7.722, 8.187, 2.972], [8.003, 1.792, 6.265], [6.322, 3.403, 4.519], [9.014, 10.278, 5.331], [1.951, 3.881, 6.836], [0.183, 5.796, 4.256], [2.507, 1.199, 0.948], [0.091, 2.572, 1.677], [5.642, 0.729, 5.768], [2.99, 1.379, 8.46], [9.314, 3.685, 4.613], [10.148, 7.206, 1.198], [9.44, 4.783, 2.254], [6.106, 8.884, 5.497], [6.261, 2.097, 8.394], [7.016, 0.416, 1.238], [2.529, 4.077, 9.357], [5.005, 5.31, 3.069], [1.46, 4.889, 1.659], [3.384, 9.064, 8.786], [10.677, 1.423, 6.882], [8.427, 6.745, 9.493], [1.953, 9.116, 0.478], [3.933, 7.847, 3.868], [8.196, 8.589, 7.305], [2.818, 5.253, 4.518], [8.766, 7.071, 5.267], [2.471, 9.846, 2.977], [0.731, 2.309, 4.565], [5.716, 4.482, 10.012], [0.015, 0.27, 2.99], [4.059, 3.058, 5.603], [8.474, 1.879, 3.108], [3.808, 3.662, 0.714], [1.231, 7.025, 9.251], [10.452, 8.33, 3.731], [1.258, 8.342, 5.734], [0.02, 9.118, 7.953], [4.115, 1.315, 3.441], [2.596, 6.4, 7.24], [4.619, 9.77, 0.557], [10.526, 6.45, 7.026], [7.395, 9.223, 10.254], [5.724, 6.927, 8.633], [10.076, 3.98, 7.509], [8.372, 4.094, 9.465], [0.227, 4.917, 10.228], [8.475, 0.23, 8.364], [3.48, 6.66, 0.598], [7.481, 5.688, 3.881], [2.56, 0.592, 5.294], [6.003, 10.018, 8.106], [4.894, 1.298, 10.352], [5.354, 9.868, 2.893], [5.026, 4.183, 7.65], [3.589, 8.995, 6.318], [1.78, 7.461, 2.372], [9.805, 9.965, 0.728], [7.457, 4.603, 6.792], [5.868, 2.876, 2.123]], "Zr": [[4.379, 3.095, 9.384], [9.342, 1.133, 1.417], [3.14, 10.61, 10.078], [6.086, 2.738, 6.389], [8.994, 5.326, 0.163], [5.059, 5.36, 1.031], [1.697, 3.188, 0.424], [9.204, 6.768, 3.176], [1.883, 8.261, 7.717], [9.231, 5.17, 6.019], [6.863, 0.573, 9.681], [1.929, 7.066, 4.329], [9.925, 8.518, 5.934], [4.325, 10.14, 4.781], [6.842, 5.311, 8.564], [3.652, 8.421, 1.835], [1.917, 1.871, 6.733], [1.935, 1.115, 3.288], [5.112, 1.02, 1.725], [6.769, 9.038, 1.482], [8.992, 8.722, 9.085], [9.523, 2.258, 8.583], [0.955, 5.13, 8.214], [5.167, 8.34, 7.385], [4.301, 3.474, 3.627], [0.492, 4.009, 3.283], [1.405, 6.537, 0.485]]}}, "structure_relaxed_by_dft": {"cubic_cell_side_angstrom": 10.662, "positions_angstrom": {"Hf": [[9.519, 1.541, 4.918], [0.475, 9.149, 2.012], [3.678, 5.006, 6.341], [7.521, 3.82, 2.973], [7.321, 10.417, 6.534], [5.942, 7.046, 4.13]], "O": [[2.379, 3.063, 2.867], [7.207, 5.2, 1.274], [8.447, 1.73, 10.338], [5.543, 7.394, 1.777], [5.172, 6.392, 5.878], [0.418, 2.226, 9.587], [7.671, 8.147, 2.975], [7.98, 1.782, 6.25], [6.277, 3.377, 4.497], [8.98, 10.234, 5.295], [1.936, 3.882, 6.815], [0.178, 5.772, 4.271], [2.495, 1.162, 0.964], [0.086, 2.546, 1.674], [5.625, 0.726, 5.75], [2.971, 1.375, 8.435], [9.268, 3.642, 4.579], [10.116, 7.193, 1.198], [9.407, 4.758, 2.246], [6.085, 8.849, 5.478], [6.25, 2.098, 8.371], [6.992, 0.419, 1.23], [2.526, 4.107, 9.324], [5.035, 5.281, 3.06], [1.429, 4.891, 1.655], [3.404, 9.003, 8.771], [10.638, 1.424, 6.835], [8.409, 6.736, 9.468], [1.94, 9.036, 0.471], [3.942, 7.802, 3.88], [8.168, 8.56, 7.298], [2.86, 5.195, 4.482], [8.666, 7.068, 5.244], [2.463, 9.787, 2.971], [0.742, 2.294, 4.548], [5.717, 4.443, 9.991], [0.002, 0.252, 2.956], [4.023, 3.029, 5.61], [8.424, 1.846, 3.094], [3.799, 3.627, 0.716], [1.227, 7.013, 9.19], [10.39, 8.301, 3.719], [1.251, 8.336, 5.69], [0.038, 9.129, 7.927], [4.097, 1.328, 3.442], [2.54, 6.398, 7.133], [4.618, 9.724, 0.549], [10.441, 6.467, 6.987], [7.354, 9.184, 10.209], [5.68, 6.9, 8.68], [10.027, 3.984, 7.452], [8.35, 4.096, 9.421], [0.241, 4.917, 10.185], [8.454, 0.227, 8.333], [3.479, 6.63, 0.595], [7.472, 5.635, 3.895], [2.546, 0.575, 5.263], [5.984, 9.986, 8.078], [4.862, 1.281, 10.301], [5.326, 9.837, 2.879], [5.012, 4.178, 7.635], [3.567, 8.965, 6.314], [1.779, 7.412, 2.39], [9.765, 9.905, 0.679], [7.414, 4.585, 6.758], [5.864, 2.872, 2.091]], "Zr": [[4.356, 3.091, 9.356], [9.288, 1.111, 1.399], [3.134, 10.56, 10.031], [6.068, 2.718, 6.371], [8.982, 5.325, 0.168], [5.076, 5.363, 1.024], [1.686, 3.191, 0.43], [9.155, 6.745, 3.156], [1.877, 8.264, 7.664], [9.171, 5.161, 5.962], [6.83, 0.566, 9.641], [1.958, 7.026, 4.341], [9.874, 8.474, 5.914], [4.307, 10.1, 4.767], [6.827, 5.293, 8.543], [3.645, 8.382, 1.839], [1.923, 1.869, 6.688], [1.922, 1.103, 3.249], [5.082, 1.031, 1.715], [6.734, 9.01, 1.469], [8.993, 8.713, 9.084], [9.476, 2.254, 8.527], [0.932, 5.13, 8.168], [5.147, 8.287, 7.393], [4.261, 3.478, 3.628], [0.484, 3.994, 3.27], [1.428, 6.533, 0.461]]}}, "run_times": ["melt and quench on the learned potential PET-MAD-S 1.6 (with VASP's single points, to correct its pressure), 3 runs (99 atoms): 5,859 to 12,877 s each on 4 vCPUs (AMD EPYC).", "r²SCAN+rVV10 relaxation in VASP, 6 runs (99 to 102 atoms): 316 to 995 s each on 16 vCPUs (AMD EPYC, Intel Xeon).", "r²SCAN response to a field in VASP, 4 runs (99 to 102 atoms): 1,379 to 2,149 s each on 16 vCPUs (AMD EPYC, Intel Xeon).", "r²SCAN+rVV10 force constants in VASP, 4 runs (99 to 102 atoms): 480 to 807 s each on 16 vCPUs (AMD EPYC, Intel Xeon).", "r²SCAN+rVV10 elastic constants in VASP, 6 runs (99 to 102 atoms): 892 to 1,606 s each on 16 vCPUs (AMD EPYC, Intel Xeon).", "HSE06 levels in VASP, 4 runs (99 to 102 atoms): 186 to 292 s each on 16 vCPUs (AMD EPYC, Intel Xeon).", "r²SCAN optical spectrum in VASP, 4 runs (99 to 102 atoms): 581 to 999 s each on 16 vCPUs (AMD EPYC, Intel Xeon).", "melt and quench on the learned potential PET-MAD-S 1.6, 3 runs (99 to 102 atoms): 3,690 to 4,208 s each on 4 vCPUs (Intel Xeon)."]}